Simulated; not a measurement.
{"formula": "RhAu2Zn4", "space_group": "I4/mmm", "property": "relaxed structure and formation energy", "method": {"name": "r²SCAN", "program": "dft", "known_error": "On alloys and other crystals with few anions or none in our tests, it missed measured formation enthalpies by 0.05 eV per atom and volumes by 1.5% on average. Its competing phases and elements may have used any of our builds. Put on one zero, their energies agreed within 0.13 meV per atom in nine of ten, but about one magnetic run in fifty ended in another state."}, "notes": ["A learned potential took the relaxation's first steps, and DFT finished it. No distortion of lower symmetry was looked for, except any that an order of spins or orbitals brings, so the crystal may be unstable against one.", "The values with spin–orbit coupling rest on a further run, with no atom moved. All the others leave it out.", "The hull is built from a list of measured and predicted phases of these elements, in the same method. Most of those were relaxed by a learned potential and then loosely by DFT, which in a few left the potential's cell as it was.", "In our tests the cohesive energies of 22 transition metals missed by 0.4 eV per atom on average, and a compound carries its elements' errors in proportion.", "The states at the Fermi level are averaged over about 0.1 eV.", "The formation energy is relative to fcc Rh, fcc Au and hcp Zn.", "Our list of phases has no other structure of this formula, so none was compared."], "structure": {"cell": {"a": 4.287, "c": 12.209}, "sites": [["Rh", "2a", 0, 0, 0], ["Au", "4e", 0, 0, 0.2429], ["Zn", "8g", 0, 0.5, 0.1095]], "relaxed_in": "r²SCAN", "before_relaxation": {"source": "a calculated one from the Alexandria database", "space_group": "I4/mmm", "cell": {"a": 4.334, "c": 12.474}, "sites": [["Rh", "2a", 0, 0, 0], ["Au", "4e", 0, 0, 0.2411], ["Zn", "8g", 0, 0.5, 0.1091]]}}, "values": {"formation_energy_eV_per_atom": -0.228, "energy_above_hull_meV_per_atom": 98, "cohesive_energy_eV_per_atom": 2.82, "band_gap_eV": 0.0, "states_at_fermi_level_per_eV_per_atom": 0.37, "unenhanced_sommerfeld_coefficient_mJ_per_K2_per_mol_of_atoms": 0.88, "density_g_per_cm3": 11.23, "volume_Å3_per_atom": 16.02, "magnetic_order": "none", "formation_energy_with_spin_orbit_eV_per_atom": -0.233, "band_gap_with_spin_orbit_eV": 0.0, "states_at_fermi_level_with_spin_orbit_per_eV_per_atom": 0.38, "dimensions_of_bonding": 3, "is_polar": false, "nearest_neighbours_Å": {"Rh–Zn": 2.53, "Au–Zn": 2.69}, "neighbours": {"Rh": "8 Zn at 2.53 Å and 2 Au at 2.97 Å", "Au": "8 Zn (4 at 2.69 and 4 at 2.80 Å), 1 Rh at 2.97 Å and 4 Au at 3.04 Å", "Zn": "2 Rh at 2.53 Å, 5 Zn (1 at 2.67 and 4 at 3.03 Å) and 4 Au (2 at 2.69 and 2 at 2.80 Å)"}, "lowest_mixture_of_other_formulas": [{"formula": "AuZn", "space_group": "P2_13", "share_of_atoms": 0.429, "formation_energy_eV_per_atom": -0.232, "structure_is_by_analogy": true}, {"formula": "RhZn3", "space_group": "I4/mmm", "share_of_atoms": 0.286, "formation_energy_eV_per_atom": -0.386, "structure_is_from": "Alexandria"}, {"formula": "RhAuZn2", "space_group": "P4/mmm", "share_of_atoms": 0.286, "formation_energy_eV_per_atom": -0.406, "structure_is_from": "OQMD"}], "energy_above_that_mixture_meV_per_atom": 98}, "notes_on_the_results": {"notes": ["The AuZn in the mixture lies 10 meV per atom below a measured form, which is in space group Pm-3m (COD 1510322).", "No lower state came from starting with parallel or opposed spins."]}, "run_times": {"relaxation_and_ground_state": ["The learned potential PET-MAD, first guess at the structure, which DFT may not use (7 atoms): 11 s on 4 vCPUs (AMD EPYC).", "r²SCAN single point, 9 runs: from 8 s (7 atoms, 256 k-points, light settings) to 43 s (14 atoms, 128 k-points, spin-polarised, light settings) on 4 vCPUs (Intel Xeon), summing to 2.9 min.", "r²SCAN single point (14 atoms, 144 k-points, spin-polarised, light settings): 14 s on 16 vCPUs (Intel Xeon).", "r²SCAN relaxation (7 atoms, 400 k-points, 6 steps): 15 s on 4 vCPUs (Intel Xeon).", "r²SCAN single point with band energies (7 atoms, 400 k-points, bands at 184 k-points): 29 s on 4 vCPUs (Intel Xeon).", "r²SCAN single point with density of states (7 atoms, 147 k-points, 1,176-point k-mesh for the density of states): 20 s on 4 vCPUs (Intel Xeon).", "r²SCAN+SOC single point with density of states (7 atoms, 147 k-points, 1,176-point k-mesh for the density of states): 21 s on 16 vCPUs (Intel Xeon).", "Together these used 26 vCPU-minutes."]}}